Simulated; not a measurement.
{"material": "amorphous In₀.₉Hf₀.₁O₁.₅₅ on 4H-SiC", "family": "amorphous insulators on GaN and silicon carbide", "design": {"channel": "4H-SiC", "host": "In", "guest": "Hf", "share": 0.1, "nitrogen": 0}, "what": "one periodic stack of amorphous In₀.₉Hf₀.₁O₁.₅₅ and 4H-SiC(0001), with two interfaces", "formula": "Hf4In38C120H24O77Si120", "method": "Quenched from the melt with the learned potential PET-MAD, and partly relaxed in r²SCAN with the channel's inner planes held. The barriers use this stack's line-up, HSE06 edges for the channel, and dielectric-dependent PBE0 edges for the vibrating glass. The channel is two mirrored halves, whose backs are capped with hydrogen and face each other across a gap.", "check_against_measurements": {"summary": "Barriers for holes were compared with 18 photoemission values from three groups, mostly of simple oxides on GaN. A change of insulator within one group's values was 0.63 eV off, against 1.03 eV for predicting no change, but among the metal oxides alone it was hardly better than predicting no change. Barriers for electrons failed the same check (1.6 eV off, no better than no change), and oxynitrides, the interface's own dipole and the other properties are unchecked.", "properties": {"barrier for holes": {"bar": "missed, with an error in a change of 0.63 eV, where 0.5 was allowed and predicting no change gives 1.03", "least_change_taken_as_resolved": "0.65 eV"}}, "failed": {"barrier for electrons": "an error in a change of 1.63 eV, against a bar of 0.50 and 1.60 for predicting no change"}}, "known_limit": "Against 12 measured cases on GaN and SiC, ten of this method's conduction edges were within about 0.8 eV, as often high as low. MgO's was about 3 eV too low, and that of an oxide of Al and Ti 1.5 eV too high. So a change in the barrier for electrons between insulators was no better than predicting none.", "caveats": ["By our own rule, a cell is partly crystallised if its cations' strongest Bragg peak is over half a perfect crystal's. Glassy ones have 0.15 to 0.4 of it, and some lie between.", "The hybrid's gaps of these glasses can miss those of real films by about 2 eV either way. Silica's is 9.9 eV against a measured 8.9 (Afanas'ev and Stesmans, 2000), and MgO's barriers on GaN are 2.3 eV for holes and 0.1 for electrons, against a measured 1.2 and 2.8 (Supardan and colleagues, 2019)."], "quench_ps": 13.8, "partly_crystallised": false, "strongest_bragg_peak_of_the_cations": 0.345, "barriers_ev": {"electrons": null, "holes": null}, "r2scan_gap_at_one_k_point_ev": 0.264, "largest_force_left_ev_angstrom": 0.46, "structure_from_learned_potential": {"lattice_angstrom": [[9.228, 5.328, 0.0], [-9.228, 5.328, 0.0], [0.0, 0.0, 46.587]], "sites_fractional": [["Si", 0.0065, 0.5048, 0.5875], ["Si", 0.1696, 0.8367, 0.5887], ["Si", 0.9957, 0.9987, 0.5883], ["Si", 0.1671, 0.3336, 0.5888], ["Si", 0.333, 0.6666, 0.5887], ["Si", 0.3346, 0.1661, 0.5876], ["Si", 0.5007, 0.501, 0.5894], ["Si", 0.6652, 0.8335, 0.5888], ["Si", 0.5014, 0.0025, 0.5887], ["Si", 0.6708, 0.3365, 0.588], ["Si", 0.8342, 0.6696, 0.5901], ["Si", 0.8348, 0.1741, 0.5887], ["C", 0.1706, 0.6709, 0.5743], ["C", 0.3354, 0.0017, 0.5742], ["C", 0.1656, 0.1658, 0.5752], ["C", 0.334, 0.5, 0.5753], ["C", 0.4998, 0.8336, 0.5752], ["C", 0.5022, 0.3355, 0.5752], ["C", 0.6664, 0.6676, 0.5755], ["C", 0.8308, 0.0024, 0.5754], ["C", 0.6679, 0.1695, 0.5746], ["C", 0.8363, 0.5036, 0.5751], ["C", 0.0003, 0.8345, 0.5753], ["C", 0.0024, 0.335, 0.5744], ["Si", 0.1676, 0.6677, 0.5343], ["Si", 0.3336, 0.0001, 0.5343], ["Si", 0.1662, 0.1663, 0.5345], ["Si", 0.3334, 0.5, 0.5346], ["Si", 0.4998, 0.8332, 0.5346], ["Si", 0.5005, 0.3339, 0.5345], ["Si", 0.6665, 0.6667, 0.5348], ["Si", 0.8325, 0.0004, 0.5346], ["Si", 0.6668, 0.1671, 0.5343], ["Si", 0.8338, 0.5009, 0.5346], ["Si", 0.9999, 0.8333, 0.5348], ["Si", 0.0003, 0.3333, 0.5343], ["C", 0.1667, 0.5, 0.5208], ["C", 0.3333, 0.8333, 0.5208], ["C", 0.1667, 1.0, 0.5208], ["C", 0.3333, 0.3333, 0.5208], ["C", 0.5, 0.6667, 0.5208], ["C", 0.5, 0.1667, 0.5208], ["C", 0.6667, 0.5, 0.5208], ["C", 0.8333, 0.8333, 0.5208], ["C", 0.6667, 1.0, 0.5208], ["C", 0.8333, 0.3333, 0.5208], ["C", 0.0, 0.6667, 0.5208], ["C", 0.0, 0.1667, 0.5208], ["Si", 0.1667, 0.5, 0.4801], ["Si", 0.3333, 0.8333, 0.4801], ["Si", 0.1667, 1.0, 0.4801], ["Si", 0.3333, 0.3333, 0.4801], ["Si", 0.5, 0.6667, 0.4801], ["Si", 0.5, 0.1667, 0.4801], ["Si", 0.6667, 0.5, 0.4801], ["Si", 0.8333, 0.8333, 0.4801], ["Si", 0.6667, 1.0, 0.4801], ["Si", 0.8333, 0.3333, 0.4801], ["Si", 0.0, 0.6667, 0.4801], ["Si", 0.0, 0.1667, 0.4801], ["C", 0.1667, 0.6667, 0.4666], ["C", 0.3333, 0.0, 0.4666], ["C", 0.1667, 0.1667, 0.4666], ["C", 0.3333, 0.5, 0.4666], ["C", 0.5, 0.8333, 0.4666], ["C", 0.5, 0.3333, 0.4666], ["C", 0.6667, 0.6667, 0.4666], ["C", 0.8333, 0.0, 0.4666], ["C", 0.6667, 0.1667, 0.4666], ["C", 0.8333, 0.5, 0.4666], ["C", 0.0, 0.8333, 0.4666], ["C", 0.0, 0.3333, 0.4666], ["Si", 0.1667, 0.6667, 0.4261], ["Si", 0.3333, 0.0, 0.4261], ["Si", 0.1667, 0.1667, 0.4261], ["Si", 0.3333, 0.5, 0.4261], ["Si", 0.5, 0.8333, 0.4261], ["Si", 0.5, 0.3333, 0.4261], ["Si", 0.6667, 0.6667, 0.4261], ["Si", 0.8333, 0.0, 0.4261], ["Si", 0.6667, 0.1667, 0.4261], ["Si", 0.8333, 0.5, 0.4261], ["Si", 0.0, 0.8333, 0.4261], ["Si", 0.0, 0.3333, 0.4261], ["C", 1.0, 0.5, 0.4127], ["C", 0.1667, 0.8333, 0.4127], ["C", 0.0, 0.0, 0.4127], ["C", 0.1667, 0.3333, 0.4127], ["C", 0.3333, 0.6667, 0.4127], ["C", 0.3333, 0.1667, 0.4127], ["C", 0.5, 0.5, 0.4127], ["C", 0.6667, 0.8333, 0.4127], ["C", 0.5, 1.0, 0.4127], ["C", 0.6667, 0.3333, 0.4127], ["C", 0.8333, 0.6667, 0.4127], ["C", 0.8333, 0.1667, 0.4127], ["Si", 1.0, 0.5, 0.3721], ["Si", 0.1667, 0.8333, 0.3721], ["Si", 0.0, 0.0, 0.3721], ["Si", 0.1667, 0.3333, 0.3721], ["Si", 0.3333, 0.6667, 0.3721], ["Si", 0.3333, 0.1667, 0.3721], ["Si", 0.5, 0.5, 0.3721], ["Si", 0.6667, 0.8333, 0.3721], ["Si", 0.5, 1.0, 0.3721], ["Si", 0.6667, 0.3333, 0.3721], ["Si", 0.8333, 0.6667, 0.3721], ["Si", 0.8333, 0.1667, 0.3721], ["C", 0.1667, 0.6667, 0.3585], ["C", 0.3333, 0.0, 0.3585], ["C", 0.1667, 0.1667, 0.3585], ["C", 0.3333, 0.5, 0.3585], ["C", 0.5, 0.8333, 0.3585], ["C", 0.5, 0.3333, 0.3585], ["C", 0.6667, 0.6667, 0.3585], ["C", 0.8333, 0.0, 0.3585], ["C", 0.6667, 0.1667, 0.3585], ["C", 0.8333, 0.5, 0.3585], ["C", 0.0, 0.8333, 0.3585], ["C", 0.0, 0.3333, 0.3585], ["H", 0.1667, 0.6667, 0.3355], ["H", 0.3333, 0.0, 0.3355], ["H", 0.1667, 0.1667, 0.3355], ["H", 0.3333, 0.5, 0.3355], ["H", 0.5, 0.8333, 0.3355], ["H", 0.5, 0.3333, 0.3355], ["H", 0.6667, 0.6667, 0.3355], ["H", 0.8333, 0.0, 0.3355], ["H", 0.6667, 0.1667, 0.3355], ["H", 0.8333, 0.5, 0.3355], ["H", 0.0, 0.8333, 0.3355], ["H", 0.0, 0.3333, 0.3355], ["Si", 0.9962, 0.5008, 0.0001], ["Si", 0.1625, 0.8308, 0.0], ["Si", 0.9988, 0.0, 0.9985], ["Si", 0.1646, 0.3358, 0.0009], ["Si", 0.3323, 0.6689, 0.9988], ["Si", 0.3279, 0.1645, 0.9982], ["Si", 0.4942, 0.4991, 0.9992], ["Si", 0.6634, 0.834, 0.998], ["Si", 0.4956, 0.9993, 0.9987], ["Si", 0.6609, 0.3359, 0.9999], ["Si", 0.8323, 0.6674, 0.0012], ["Si", 0.8328, 0.1665, 0.0001], ["C", 0.1645, 0.6658, 0.0133], ["C", 0.33, 0.999, 0.0129], ["C", 0.1634, 0.1669, 0.0131], ["C", 0.3311, 0.5021, 0.0136], ["C", 0.4995, 0.8349, 0.0127], ["C", 0.4938, 0.3326, 0.0131], ["C", 0.6636, 0.6674, 0.0125], ["C", 0.8307, 0.9984, 0.0125], ["C", 0.6643, 0.1672, 0.0125], ["C", 0.8304, 0.5003, 0.0142], ["C", 0.9985, 0.8348, 0.0137], ["C", 0.9968, 0.3343, 0.0138], ["Si", 0.1665, 0.6665, 0.0538], ["Si", 0.3329, 0.9999, 0.0535], ["Si", 0.1663, 0.1665, 0.0535], ["Si", 0.3331, 0.5005, 0.0538], ["Si", 0.5002, 0.8337, 0.0534], ["Si", 0.4985, 0.333, 0.0535], ["Si", 0.6659, 0.667, 0.0535], ["Si", 0.8327, 0.9994, 0.0534], ["Si", 0.6661, 0.1666, 0.0534], ["Si", 0.8329, 0.5, 0.0542], ["Si", 0.0001, 0.8341, 0.0539], ["Si", 0.9994, 0.3336, 0.0541], ["C", 0.1667, 0.5, 0.0674], ["C", 0.3333, 0.8333, 0.0674], ["C", 0.1667, 1.0, 0.0674], ["C", 0.3333, 0.3333, 0.0674], ["C", 0.5, 0.6667, 0.0674], ["C", 0.5, 0.1667, 0.0674], ["C", 0.6667, 0.5, 0.0674], ["C", 0.8333, 0.8333, 0.0674], ["C", 0.6667, 1.0, 0.0674], ["C", 0.8333, 0.3333, 0.0674], ["C", 0.0, 0.6667, 0.0674], ["C", 0.0, 0.1667, 0.0674], ["Si", 0.1667, 0.5, 0.1081], ["Si", 0.3333, 0.8333, 0.1081], ["Si", 0.1667, 1.0, 0.1081], ["Si", 0.3333, 0.3333, 0.1081], ["Si", 0.5, 0.6667, 0.1081], ["Si", 0.5, 0.1667, 0.1081], ["Si", 0.6667, 0.5, 0.1081], ["Si", 0.8333, 0.8333, 0.1081], ["Si", 0.6667, 1.0, 0.1081], ["Si", 0.8333, 0.3333, 0.1081], ["Si", 0.0, 0.6667, 0.1081], ["Si", 0.0, 0.1667, 0.1081], ["C", 0.1667, 0.6667, 0.1216], ["C", 0.3333, 0.0, 0.1216], ["C", 0.1667, 0.1667, 0.1216], ["C", 0.3333, 0.5, 0.1216], ["C", 0.5, 0.8333, 0.1216], ["C", 0.5, 0.3333, 0.1216], ["C", 0.6667, 0.6667, 0.1216], ["C", 0.8333, 0.0, 0.1216], ["C", 0.6667, 0.1667, 0.1216], ["C", 0.8333, 0.5, 0.1216], ["C", 0.0, 0.8333, 0.1216], ["C", 0.0, 0.3333, 0.1216], ["Si", 0.1667, 0.6667, 0.1621], ["Si", 0.3333, 0.0, 0.1621], ["Si", 0.1667, 0.1667, 0.1621], ["Si", 0.3333, 0.5, 0.1621], ["Si", 0.5, 0.8333, 0.1621], ["Si", 0.5, 0.3333, 0.1621], ["Si", 0.6667, 0.6667, 0.1621], ["Si", 0.8333, 0.0, 0.1621], ["Si", 0.6667, 0.1667, 0.1621], ["Si", 0.8333, 0.5, 0.1621], ["Si", 0.0, 0.8333, 0.1621], ["Si", 0.0, 0.3333, 0.1621], ["C", 1.0, 0.5, 0.1755], ["C", 0.1667, 0.8333, 0.1755], ["C", 0.0, 0.0, 0.1755], ["C", 0.1667, 0.3333, 0.1755], ["C", 0.3333, 0.6667, 0.1755], ["C", 0.3333, 0.1667, 0.1755], ["C", 0.5, 0.5, 0.1755], ["C", 0.6667, 0.8333, 0.1755], ["C", 0.5, 1.0, 0.1755], ["C", 0.6667, 0.3333, 0.1755], ["C", 0.8333, 0.6667, 0.1755], ["C", 0.8333, 0.1667, 0.1755], ["Si", 1.0, 0.5, 0.2162], ["Si", 0.1667, 0.8333, 0.2162], ["Si", 0.0, 0.0, 0.2162], ["Si", 0.1667, 0.3333, 0.2162], ["Si", 0.3333, 0.6667, 0.2162], ["Si", 0.3333, 0.1667, 0.2162], ["Si", 0.5, 0.5, 0.2162], ["Si", 0.6667, 0.8333, 0.2162], ["Si", 0.5, 1.0, 0.2162], ["Si", 0.6667, 0.3333, 0.2162], ["Si", 0.8333, 0.6667, 0.2162], ["Si", 0.8333, 0.1667, 0.2162], ["C", 0.1667, 0.6667, 0.2297], ["C", 0.3333, 0.0, 0.2297], ["C", 0.1667, 0.1667, 0.2297], ["C", 0.3333, 0.5, 0.2297], ["C", 0.5, 0.8333, 0.2297], ["C", 0.5, 0.3333, 0.2297], ["C", 0.6667, 0.6667, 0.2297], ["C", 0.8333, 0.0, 0.2297], ["C", 0.6667, 0.1667, 0.2297], ["C", 0.8333, 0.5, 0.2297], ["C", 0.0, 0.8333, 0.2297], ["C", 0.0, 0.3333, 0.2297], ["H", 0.1667, 0.6667, 0.2527], ["H", 0.3333, 0.0, 0.2527], ["H", 0.1667, 0.1667, 0.2527], ["H", 0.3333, 0.5, 0.2527], ["H", 0.5, 0.8333, 0.2527], ["H", 0.5, 0.3333, 0.2527], ["H", 0.6667, 0.6667, 0.2527], ["H", 0.8333, 0.0, 0.2527], ["H", 0.6667, 0.1667, 0.2527], ["H", 0.8333, 0.5, 0.2527], ["H", 0.0, 0.8333, 0.2527], ["H", 0.0, 0.3333, 0.2527], ["O", 0.8383, 0.1912, 0.6241], ["O", 0.0537, 0.9402, 0.7435], ["O", 0.8195, 0.3112, 0.6937], ["In", 0.6774, 0.6609, 0.6542], ["O", 0.1175, 0.8173, 0.9106], ["O", 0.5958, 0.9702, 0.7372], ["In", 0.1585, 0.1432, 0.6478], ["In", 0.3031, 0.5138, 0.9367], ["O", 0.6582, 0.4817, 0.6775], ["In", 0.4511, 0.842, 0.6515], ["In", 0.6158, 0.1228, 0.7069], ["O", 0.8379, 0.6713, 0.9659], ["In", 0.791, 0.3062, 0.942], ["In", 0.97, 0.9793, 0.7071], ["O", 0.1614, 0.3431, 0.9659], ["O", 0.039, 0.6286, 0.7334], ["O", 0.6613, 0.8615, 0.8926], ["In", 0.6608, 0.6526, 0.9387], ["In", 0.7446, 0.7413, 0.8121], ["In", 0.3352, 0.1856, 0.7082], ["O", 0.3368, 0.1692, 0.6227], ["O", 0.7587, 0.8456, 0.7721], ["O", 0.5401, 0.7339, 0.8185], ["Hf", 0.9808, 0.6603, 0.9367], ["O", 0.3838, 0.7401, 0.8604], ["In", 0.4151, 0.0546, 0.7784], ["O", 0.4115, 0.4555, 0.8547], ["O", 0.633, 0.0633, 0.794], ["O", 0.6635, 0.832, 0.6248], ["In", 0.8078, 0.5487, 0.8739], ["O", 0.7582, 0.5718, 0.743], ["In", 0.2292, 0.6529, 0.7171], ["O", 0.0203, 0.5865, 0.8595], ["In", 0.8645, 0.3963, 0.6491], ["O", 0.984, 0.5032, 0.9648], ["O", 0.8311, 0.6749, 0.6247], ["O", 0.1869, 0.3281, 0.9105], ["O", 0.9291, 0.2724, 0.8471], ["O", 0.1618, 0.4772, 0.6885], ["O", 0.3999, 0.9132, 0.9062], ["O", 0.4864, 0.5872, 0.9088], ["O", 0.4036, 0.6582, 0.7399], ["O", 0.9677, 0.7575, 0.8039], ["O", 0.6644, 0.139, 0.9159], ["In", 0.6521, 0.4058, 0.7732], ["In", 0.3017, 0.2827, 0.8825], ["In", 0.4028, 0.3333, 0.8184], ["O", 0.893, 0.4635, 0.9106], ["O", 0.4748, 0.1552, 0.6826], ["O", 0.6604, 0.8304, 0.9616], ["In", 0.0924, 0.3247, 0.8167], ["O", 0.9195, 0.1715, 0.9019], ["Hf", 0.7659, 0.0285, 0.7675], ["O", 0.9866, 0.1354, 0.6744], ["O", 0.3164, 0.1532, 0.9636], ["O", 0.3288, 0.3134, 0.6721], ["O", 0.8435, 0.1683, 0.9646], ["O", 0.2317, 0.0717, 0.7931], ["O", 0.4872, 0.5064, 0.9642], ["O", 0.3355, 0.6604, 0.624], ["In", 0.1089, 0.6771, 0.8172], ["In", 0.5861, 0.7977, 0.7114], ["O", 0.3613, 0.1454, 0.8991], ["O", 0.1723, 0.3294, 0.6241], ["In", 0.7294, 0.2593, 0.8248], ["O", 0.663, 0.3375, 0.8612], ["O", 0.5003, 0.4977, 0.6252], ["O", 0.884, 0.1044, 0.7301], ["O", 0.4851, 0.9931, 0.9636], ["Hf", 0.5304, 0.6686, 0.8687], ["O", 0.3227, 0.8425, 0.7933], ["In", 0.4784, 0.8885, 0.8251], ["O", 0.1432, 0.9913, 0.6811], ["In", 0.128, 0.1459, 0.7664], ["O", 0.5652, 0.5254, 0.7929], ["O", 0.5102, 0.0068, 0.6231], ["O", 0.6777, 0.3398, 0.6236], ["In", 0.5812, 0.9268, 0.9302], ["O", 0.5244, 0.2406, 0.8056], ["O", 0.2679, 0.3576, 0.7881], ["In", 0.016, 0.2865, 0.7063], ["O", 0.7756, 0.8192, 0.6893], ["O", 0.4882, 0.6724, 0.6734], ["O", 0.1772, 0.2224, 0.7249], ["O", 0.6569, 0.3458, 0.9654], ["O", 0.9977, 0.9979, 0.9635], ["In", 0.9599, 0.7348, 0.7594], ["O", 0.2994, 0.8056, 0.6841], ["In", 0.307, 0.4907, 0.6546], ["In", 0.8272, 0.5164, 0.7068], ["O", 0.9618, 0.1649, 0.7868], ["O", 0.1851, 0.8501, 0.6229], ["O", 0.206, 0.8696, 0.8467], ["O", 0.1486, 0.818, 0.9649], ["O", 0.3376, 0.677, 0.9641], ["In", 0.5391, 0.1395, 0.8836], ["O", 0.8309, 0.4247, 0.7953], ["O", 0.1906, 0.1982, 0.8424], ["O", 0.4953, 0.2037, 0.7431], ["O", 0.6337, 0.976, 0.6781], ["O", 0.9603, 0.597, 0.6725], ["In", 0.0227, 0.1664, 0.9392], ["O", 0.7063, 0.6537, 0.854], ["O", 0.8884, 0.9455, 0.8363], ["O", 0.0255, 0.5112, 0.6217], ["O", 0.1867, 0.5827, 0.9064], ["O", 0.9804, 0.9999, 0.6235], ["O", 0.6248, 0.0598, 0.8516], ["Hf", 0.2263, 0.7585, 0.8825], ["In", 0.3971, 0.5938, 0.7839], ["In", 0.3042, 0.9937, 0.9371], ["O", 0.8147, 0.6544, 0.9122], ["In", 0.8137, 0.0392, 0.8671], ["O", 0.1908, 0.5453, 0.8056], ["In", 0.5088, 0.3124, 0.6508], ["In", 0.0199, 0.3941, 0.8866], ["In", 0.8044, 0.016, 0.6493], ["In", 0.12, 0.7984, 0.6634], ["In", 0.0978, 0.9742, 0.8301]]}, "structure_after_r2scan": {"lattice_angstrom": [[9.228, 5.328, 0.0], [-9.228, 5.328, 0.0], [0.0, 0.0, 46.587]], "sites_fractional": [["Si", 0.0075, 0.5, 0.5876], ["Si", 0.1688, 0.8339, 0.5889], ["Si", 0.9971, 0.997, 0.5881], ["Si", 0.1676, 0.3313, 0.5888], ["Si", 0.3338, 0.6645, 0.5891], ["Si", 0.3354, 0.1636, 0.5873], ["Si", 0.5017, 0.4984, 0.5894], ["Si", 0.6675, 0.8325, 0.5886], ["Si", 0.5009, 0.9997, 0.5889], ["Si", 0.6696, 0.3316, 0.5868], ["Si", 0.835, 0.6661, 0.5884], ["Si", 0.8346, 0.1707, 0.588], ["C", 0.1709, 0.6684, 0.5748], ["C", 0.3349, 0.9986, 0.5745], ["C", 0.1666, 0.164, 0.5754], ["C", 0.3349, 0.4984, 0.5758], ["C", 0.5008, 0.8316, 0.5757], ["C", 0.5017, 0.3332, 0.575], ["C", 0.6673, 0.6658, 0.5757], ["C", 0.8322, 0.9997, 0.5752], ["C", 0.6666, 0.1652, 0.5742], ["C", 0.8373, 0.5004, 0.5749], ["C", 0.0004, 0.8324, 0.5752], ["C", 0.0036, 0.3326, 0.5743], ["Si", 0.1678, 0.6673, 0.5344], ["Si", 0.3336, 0.9995, 0.5342], ["Si", 0.1663, 0.166, 0.5344], ["Si", 0.3334, 0.4997, 0.5347], ["Si", 0.4999, 0.833, 0.5346], ["Si", 0.5002, 0.3334, 0.5342], ["Si", 0.6665, 0.6664, 0.5345], ["Si", 0.8328, 0.9998, 0.5344], ["Si", 0.6663, 0.166, 0.5341], ["Si", 0.8343, 0.5002, 0.5343], ["Si", 0.0001, 0.8331, 0.5345], ["Si", 0.0008, 0.3331, 0.5341], ["C", 0.1667, 0.5, 0.5208], ["C", 0.3333, 0.8333, 0.5208], ["C", 0.1667, 1.0, 0.5208], ["C", 0.3333, 0.3333, 0.5208], ["C", 0.5, 0.6667, 0.5208], ["C", 0.5, 0.1667, 0.5208], ["C", 0.6667, 0.5, 0.5208], ["C", 0.8333, 0.8333, 0.5208], ["C", 0.6667, 1.0, 0.5208], ["C", 0.8333, 0.3333, 0.5208], ["C", 0.0, 0.6667, 0.5208], ["C", 0.0, 0.1667, 0.5208], ["Si", 0.1667, 0.5, 0.4801], ["Si", 0.3333, 0.8333, 0.4801], ["Si", 0.1667, 1.0, 0.4801], ["Si", 0.3333, 0.3333, 0.4801], ["Si", 0.5, 0.6667, 0.4801], ["Si", 0.5, 0.1667, 0.4801], ["Si", 0.6667, 0.5, 0.4801], ["Si", 0.8333, 0.8333, 0.4801], ["Si", 0.6667, 1.0, 0.4801], ["Si", 0.8333, 0.3333, 0.4801], ["Si", 0.0, 0.6667, 0.4801], ["Si", 0.0, 0.1667, 0.4801], ["C", 0.1667, 0.6667, 0.4666], ["C", 0.3333, 0.0, 0.4666], ["C", 0.1667, 0.1667, 0.4666], ["C", 0.3333, 0.5, 0.4666], ["C", 0.5, 0.8333, 0.4666], ["C", 0.5, 0.3333, 0.4666], ["C", 0.6667, 0.6667, 0.4666], ["C", 0.8333, 0.0, 0.4666], ["C", 0.6667, 0.1667, 0.4666], ["C", 0.8333, 0.5, 0.4666], ["C", 0.0, 0.8333, 0.4666], ["C", 0.0, 0.3333, 0.4666], ["Si", 0.1667, 0.6667, 0.4261], ["Si", 0.3333, 0.0, 0.4261], ["Si", 0.1667, 0.1667, 0.4261], ["Si", 0.3333, 0.5, 0.4261], ["Si", 0.5, 0.8333, 0.4261], ["Si", 0.5, 0.3333, 0.4261], ["Si", 0.6667, 0.6667, 0.4261], ["Si", 0.8333, 0.0, 0.4261], ["Si", 0.6667, 0.1667, 0.4261], ["Si", 0.8333, 0.5, 0.4261], ["Si", 0.0, 0.8333, 0.4261], ["Si", 0.0, 0.3333, 0.4261], ["C", 1.0, 0.5, 0.4127], ["C", 0.1667, 0.8333, 0.4127], ["C", 0.0, 0.0, 0.4127], ["C", 0.1667, 0.3333, 0.4127], ["C", 0.3333, 0.6667, 0.4127], ["C", 0.3333, 0.1667, 0.4127], ["C", 0.5, 0.5, 0.4127], ["C", 0.6667, 0.8333, 0.4127], ["C", 0.5, 1.0, 0.4127], ["C", 0.6667, 0.3333, 0.4127], ["C", 0.8333, 0.6667, 0.4127], ["C", 0.8333, 0.1667, 0.4127], ["Si", 1.0, 0.5, 0.3721], ["Si", 0.1667, 0.8333, 0.3721], ["Si", 0.0, 0.0, 0.3721], ["Si", 0.1667, 0.3333, 0.3721], ["Si", 0.3333, 0.6667, 0.3721], ["Si", 0.3333, 0.1667, 0.3721], ["Si", 0.5, 0.5, 0.3721], ["Si", 0.6667, 0.8333, 0.3721], ["Si", 0.5, 1.0, 0.3721], ["Si", 0.6667, 0.3333, 0.3721], ["Si", 0.8333, 0.6667, 0.3721], ["Si", 0.8333, 0.1667, 0.3721], ["C", 0.1667, 0.6667, 0.3585], ["C", 0.3333, 0.0, 0.3585], ["C", 0.1667, 0.1667, 0.3585], ["C", 0.3333, 0.5, 0.3585], ["C", 0.5, 0.8333, 0.3585], ["C", 0.5, 0.3333, 0.3585], ["C", 0.6667, 0.6667, 0.3585], ["C", 0.8333, 0.0, 0.3585], ["C", 0.6667, 0.1667, 0.3585], ["C", 0.8333, 0.5, 0.3585], ["C", 0.0, 0.8333, 0.3585], ["C", 0.0, 0.3333, 0.3585], ["H", 0.1667, 0.6667, 0.3355], ["H", 0.3333, 0.0, 0.3355], ["H", 0.1667, 0.1667, 0.3355], ["H", 0.3333, 0.5, 0.3355], ["H", 0.5, 0.8333, 0.3355], ["H", 0.5, 0.3333, 0.3355], ["H", 0.6667, 0.6667, 0.3355], ["H", 0.8333, 0.0, 0.3355], ["H", 0.6667, 0.1667, 0.3355], ["H", 0.8333, 0.5, 0.3355], ["H", 0.0, 0.8333, 0.3355], ["H", 0.0, 0.3333, 0.3355], ["Si", 0.9972, 0.4993, 0.0008], ["Si", 0.1633, 0.8298, 0.0006], ["Si", 0.999, 0.9974, 0.9992], ["Si", 0.1651, 0.3346, 0.0013], ["Si", 0.333, 0.6676, 0.9988], ["Si", 0.3283, 0.1631, 0.9982], ["Si", 0.4952, 0.4976, 0.9998], ["Si", 0.6646, 0.832, 0.9986], ["Si", 0.497, 0.9987, 0.9992], ["Si", 0.662, 0.3349, 0.9999], ["Si", 0.8337, 0.6661, 0.0018], ["Si", 0.834, 0.1647, 0.0005], ["C", 0.1657, 0.6648, 0.0134], ["C", 0.331, 0.9982, 0.0129], ["C", 0.1642, 0.1658, 0.013], ["C", 0.332, 0.5011, 0.0136], ["C", 0.5001, 0.8337, 0.0126], ["C", 0.4946, 0.331, 0.0129], ["C", 0.6647, 0.6658, 0.0126], ["C", 0.8313, 0.9969, 0.0128], ["C", 0.6656, 0.1664, 0.0123], ["C", 0.831, 0.4989, 0.0143], ["C", 0.9994, 0.8331, 0.014], ["C", 0.9975, 0.3329, 0.0139], ["Si", 0.1667, 0.6662, 0.0539], ["Si", 0.333, 0.9998, 0.0536], ["Si", 0.1664, 0.1663, 0.0537], ["Si", 0.3332, 0.5003, 0.054], ["Si", 0.5002, 0.8334, 0.0535], ["Si", 0.4985, 0.3326, 0.0536], ["Si", 0.6661, 0.6667, 0.0538], ["Si", 0.8327, 0.9991, 0.0537], ["Si", 0.6664, 0.1665, 0.0535], ["Si", 0.8329, 0.4996, 0.0543], ["Si", 0.0002, 0.8337, 0.0542], ["Si", 0.9994, 0.3333, 0.0543], ["C", 0.1667, 0.5, 0.0674], ["C", 0.3333, 0.8333, 0.0674], ["C", 0.1667, 1.0, 0.0674], ["C", 0.3333, 0.3333, 0.0674], ["C", 0.5, 0.6667, 0.0674], ["C", 0.5, 0.1667, 0.0674], ["C", 0.6667, 0.5, 0.0674], ["C", 0.8333, 0.8333, 0.0674], ["C", 0.6667, 1.0, 0.0674], ["C", 0.8333, 0.3333, 0.0674], ["C", 0.0, 0.6667, 0.0674], ["C", 0.0, 0.1667, 0.0674], ["Si", 0.1667, 0.5, 0.1081], ["Si", 0.3333, 0.8333, 0.1081], ["Si", 0.1667, 1.0, 0.1081], ["Si", 0.3333, 0.3333, 0.1081], ["Si", 0.5, 0.6667, 0.1081], ["Si", 0.5, 0.1667, 0.1081], ["Si", 0.6667, 0.5, 0.1081], ["Si", 0.8333, 0.8333, 0.1081], ["Si", 0.6667, 1.0, 0.1081], ["Si", 0.8333, 0.3333, 0.1081], ["Si", 0.0, 0.6667, 0.1081], ["Si", 0.0, 0.1667, 0.1081], ["C", 0.1667, 0.6667, 0.1216], ["C", 0.3333, 0.0, 0.1216], ["C", 0.1667, 0.1667, 0.1216], ["C", 0.3333, 0.5, 0.1216], ["C", 0.5, 0.8333, 0.1216], ["C", 0.5, 0.3333, 0.1216], ["C", 0.6667, 0.6667, 0.1216], ["C", 0.8333, 0.0, 0.1216], ["C", 0.6667, 0.1667, 0.1216], ["C", 0.8333, 0.5, 0.1216], ["C", 0.0, 0.8333, 0.1216], ["C", 0.0, 0.3333, 0.1216], ["Si", 0.1667, 0.6667, 0.1621], ["Si", 0.3333, 0.0, 0.1621], ["Si", 0.1667, 0.1667, 0.1621], ["Si", 0.3333, 0.5, 0.1621], ["Si", 0.5, 0.8333, 0.1621], ["Si", 0.5, 0.3333, 0.1621], ["Si", 0.6667, 0.6667, 0.1621], ["Si", 0.8333, 0.0, 0.1621], ["Si", 0.6667, 0.1667, 0.1621], ["Si", 0.8333, 0.5, 0.1621], ["Si", 0.0, 0.8333, 0.1621], ["Si", 0.0, 0.3333, 0.1621], ["C", 1.0, 0.5, 0.1755], ["C", 0.1667, 0.8333, 0.1755], ["C", 0.0, 0.0, 0.1755], ["C", 0.1667, 0.3333, 0.1755], ["C", 0.3333, 0.6667, 0.1755], ["C", 0.3333, 0.1667, 0.1755], ["C", 0.5, 0.5, 0.1755], ["C", 0.6667, 0.8333, 0.1755], ["C", 0.5, 1.0, 0.1755], ["C", 0.6667, 0.3333, 0.1755], ["C", 0.8333, 0.6667, 0.1755], ["C", 0.8333, 0.1667, 0.1755], ["Si", 1.0, 0.5, 0.2162], ["Si", 0.1667, 0.8333, 0.2162], ["Si", 0.0, 0.0, 0.2162], ["Si", 0.1667, 0.3333, 0.2162], ["Si", 0.3333, 0.6667, 0.2162], ["Si", 0.3333, 0.1667, 0.2162], ["Si", 0.5, 0.5, 0.2162], ["Si", 0.6667, 0.8333, 0.2162], ["Si", 0.5, 1.0, 0.2162], ["Si", 0.6667, 0.3333, 0.2162], ["Si", 0.8333, 0.6667, 0.2162], ["Si", 0.8333, 0.1667, 0.2162], ["C", 0.1667, 0.6667, 0.2297], ["C", 0.3333, 0.0, 0.2297], ["C", 0.1667, 0.1667, 0.2297], ["C", 0.3333, 0.5, 0.2297], ["C", 0.5, 0.8333, 0.2297], ["C", 0.5, 0.3333, 0.2297], ["C", 0.6667, 0.6667, 0.2297], ["C", 0.8333, 0.0, 0.2297], ["C", 0.6667, 0.1667, 0.2297], ["C", 0.8333, 0.5, 0.2297], ["C", 0.0, 0.8333, 0.2297], ["C", 0.0, 0.3333, 0.2297], ["H", 0.1667, 0.6667, 0.2527], ["H", 0.3333, 0.0, 0.2527], ["H", 0.1667, 0.1667, 0.2527], ["H", 0.3333, 0.5, 0.2527], ["H", 0.5, 0.8333, 0.2527], ["H", 0.5, 0.3333, 0.2527], ["H", 0.6667, 0.6667, 0.2527], ["H", 0.8333, 0.0, 0.2527], ["H", 0.6667, 0.1667, 0.2527], ["H", 0.8333, 0.5, 0.2527], ["H", 0.0, 0.8333, 0.2527], ["H", 0.0, 0.3333, 0.2527], ["O", 0.8366, 0.1844, 0.6225], ["O", 0.0784, 0.9369, 0.7416], ["O", 0.8401, 0.3051, 0.7074], ["In", 0.68, 0.6577, 0.6544], ["O", 0.1267, 0.807, 0.9106], ["O", 0.62, 0.9646, 0.7379], ["In", 0.1663, 0.1435, 0.6475], ["In", 0.3127, 0.5077, 0.9379], ["O", 0.6974, 0.4769, 0.6738], ["In", 0.4798, 0.8401, 0.6506], ["In", 0.631, 0.1199, 0.7084], ["O", 0.8415, 0.669, 0.9663], ["In", 0.7946, 0.3037, 0.943], ["In", 0.9787, 0.9628, 0.706], ["O", 0.1615, 0.3424, 0.9662], ["O", 0.0642, 0.6306, 0.7376], ["O", 0.6695, 0.8518, 0.8938], ["In", 0.6669, 0.6479, 0.9396], ["In", 0.7577, 0.7279, 0.8135], ["In", 0.3492, 0.1888, 0.7086], ["O", 0.3397, 0.1644, 0.6227], ["O", 0.7883, 0.8357, 0.7732], ["O", 0.5542, 0.7245, 0.8178], ["Hf", 0.9861, 0.6578, 0.9381], ["O", 0.3985, 0.736, 0.8602], ["In", 0.4204, 0.0443, 0.7792], ["O", 0.4174, 0.4496, 0.8549], ["O", 0.6529, 0.053, 0.7948], ["O", 0.6691, 0.8307, 0.6254], ["In", 0.8197, 0.5393, 0.875], ["O", 0.775, 0.5623, 0.7437], ["In", 0.2465, 0.6491, 0.7187], ["O", 0.0321, 0.5806, 0.8597], ["In", 0.8629, 0.4939, 0.6445], ["O", 0.9863, 0.5007, 0.9651], ["O", 0.8299, 0.6592, 0.6241], ["O", 0.1971, 0.3193, 0.9117], ["O", 0.9437, 0.2642, 0.8479], ["O", 0.1753, 0.4735, 0.6906], ["O", 0.4103, 0.9074, 0.9068], ["O", 0.4934, 0.5726, 0.9087], ["O", 0.4208, 0.654, 0.7413], ["O", 0.9798, 0.746, 0.8048], ["O", 0.6768, 0.136, 0.9159], ["In", 0.6662, 0.3927, 0.7733], ["In", 0.3151, 0.2802, 0.8838], ["In", 0.422, 0.3284, 0.8198], ["O", 0.9048, 0.4585, 0.9108], ["O", 0.4919, 0.1573, 0.6841], ["O", 0.6633, 0.8258, 0.9619], ["In", 0.1098, 0.3148, 0.8182], ["O", 0.9305, 0.1625, 0.9025], ["Hf", 0.7853, 0.0156, 0.7687], ["O", 0.9968, 0.1272, 0.6758], ["O", 0.3156, 0.1504, 0.9634], ["O", 0.3442, 0.3152, 0.672], ["O", 0.8461, 0.1639, 0.9648], ["O", 0.2342, 0.0546, 0.793], ["O", 0.4898, 0.5043, 0.9645], ["O", 0.3386, 0.6593, 0.6249], ["In", 0.1246, 0.6692, 0.8178], ["In", 0.5985, 0.7926, 0.7116], ["O", 0.3707, 0.138, 0.8992], ["O", 0.1754, 0.3261, 0.6245], ["In", 0.7432, 0.2476, 0.8256], ["O", 0.6733, 0.3286, 0.8612], ["O", 0.5055, 0.4963, 0.6256], ["O", 0.9141, 0.0886, 0.7328], ["O", 0.489, 0.9938, 0.9637], ["Hf", 0.5418, 0.662, 0.8698], ["O", 0.3379, 0.8343, 0.7937], ["In", 0.4963, 0.8814, 0.825], ["O", 0.1695, 0.0045, 0.6822], ["In", 0.1398, 0.1384, 0.7659], ["O", 0.5834, 0.5147, 0.7937], ["O", 0.5013, 0.9998, 0.6237], ["O", 0.6768, 0.3351, 0.6222], ["In", 0.5905, 0.9265, 0.9319], ["O", 0.5337, 0.2264, 0.8065], ["O", 0.2845, 0.348, 0.7894], ["In", 0.0296, 0.2783, 0.7082], ["O", 0.7814, 0.7965, 0.6918], ["O", 0.4985, 0.6638, 0.6741], ["O", 0.2073, 0.2404, 0.727], ["O", 0.6592, 0.3458, 0.9652], ["O", 0.9968, 0.9891, 0.9641], ["In", 0.9681, 0.7377, 0.7603], ["O", 0.3368, 0.8105, 0.6867], ["In", 0.3104, 0.4873, 0.6544], ["In", 0.8665, 0.5128, 0.7101], ["O", 0.9772, 0.1546, 0.7886], ["O", 0.1684, 0.8411, 0.6233], ["O", 0.2205, 0.8626, 0.8469], ["O", 0.151, 0.817, 0.9652], ["O", 0.3393, 0.6742, 0.9639], ["In", 0.5474, 0.1297, 0.8839], ["O", 0.8417, 0.4079, 0.7954], ["O", 0.2063, 0.1888, 0.8433], ["O", 0.5065, 0.1926, 0.7441], ["O", 0.6551, 0.976, 0.6788], ["O", 0.9933, 0.6378, 0.6771], ["In", 0.0309, 0.1612, 0.9407], ["O", 0.7135, 0.6403, 0.8549], ["O", 0.8991, 0.9329, 0.8381], ["O", 0.0243, 0.5026, 0.6222], ["O", 0.2028, 0.5732, 0.905], ["O", 0.9852, 0.997, 0.6238], ["O", 0.6388, 0.0515, 0.8525], ["Hf", 0.2384, 0.7512, 0.8831], ["In", 0.4091, 0.5817, 0.7847], ["In", 0.3113, 0.9903, 0.938], ["O", 0.8206, 0.6471, 0.9126], ["In", 0.8248, 0.0288, 0.8685], ["O", 0.2055, 0.5354, 0.8068], ["In", 0.5144, 0.301, 0.6503], ["In", 0.0293, 0.3844, 0.8877], ["In", 0.8213, 0.0275, 0.6477], ["In", 0.1736, 0.8253, 0.6656], ["In", 0.1093, 0.9651, 0.831]]}, "definitions": "The barrier for holes is the channel's valence edge less the insulator's, and that for electrons is the insulator's conduction edge less the channel's. By our own rule, the glass's valence edge passes over one filled level for every 20 anions, which in oxides usually puts it 0.2 to 0.7 eV under the highest, and with nitrogen can put it further. Its conduction edge passes over up to as many empty levels that are spread over fewer than ten atoms.", "notes_on_the_results": {"why_null": "Most of this design's stacks have no gap, so charge can cross their interfaces and pin the line-up. The mean barriers are left null, as are those of each stack with no gap."}, "run_times": ["r²SCAN and HSE06 on the channel's crystal (8 atoms): 8 s on 16 vCPUs (Intel Xeon).", "melt, quench and vibrations of the glass with PET-MAD, 6 runs (115 atoms): 1,716 to 1,802 s each on 4 vCPUs (AMD EPYC).", "r²SCAN relaxation of the glass in the DFT code, 6 runs (115 atoms): 236 to 539 s each on 16 vCPUs (AMD EPYC, Intel Xeon).", "levels of the glass in the DFT code, once with HSE06 and twice with dielectric-dependent PBE0, 6 runs (115 atoms): 492 to 1,246 s each on 16 vCPUs (AMD EPYC, Intel Xeon).", "melt and quench of the insulator on the channel with PET-MAD, 10 runs (287 atoms): 749 to 1,466 s each on 16 vCPUs (AMD EPYC, Intel Xeon).", "r²SCAN relaxation of the stack in the DFT code, 10 runs (383 atoms): 252 to 558 s each on 16 vCPUs (AMD EPYC, Intel Xeon)."]}